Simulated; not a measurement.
{"formula": "Ba2MgWO6", "space_group": "Fm-3m", "property": "phonon spectrum", "method": {"name": "harmonic phonons by finite displacements in r²SCAN", "program": "The DFT code for the forces and phonopy 4.13 for the interpolation, with our own scripts for the force constants and sums", "known_error": "In our tests of r²SCAN on insulators without moments, the highest optical frequency at Γ, without any longitudinal shift, was typically 1.3% from the measured one (91 crystals) and the entropy at 298 K 1.2% (62), with nine in ten within about 6 and 4%, but one soft polar mode was 30% too low."}, "notes": ["The force constants are from frozen waves at 6 distinct wavevectors, on a superlattice that is at least 16 Å across.", "The LO–TO splitting is from Born charges and ε∞ found by perturbation theory with r²SCAN.", "The sums over the modes are given whether or not the crystal survives to each temperature, and leave out anharmonicity and thermal expansion.", "An instability between the calculated wavevectors could be missed, as could a weak one to a uniform strain.", "The Debye temperature is that of a Debye spectrum with the same mean frequency, and can lie far from the usual one, which rests on the sound waves.", "The dispersion's lines are in the reciprocal axes of the conventional cell, and run from Γ up to the wave that doubles the primitive cell. A point with * is interpolated, which is least sure for the lowest branches, and can make a real mode imaginary. At ζ = 0 the longitudinal modes have their shift for that direction.", "The values leave out spin–orbit coupling.", "The remaining notes are on the crystal's structure and ground state.", "In a wide-gap oxide of Ti, V, Nb, Ta, Mo or W, the gap in r²SCAN is typically 0 to 15% below the measured edge of absorption, by our tests."], "structure": {"cell": {"a": 8.113}, "sites": [["Ba", "8c", 0.25, 0.25, 0.25], ["Mg", "4a", 0, 0, 0], ["W", "4b", 0.5, 0.5, 0.5], ["O", "24e", 0.262, 0, 0]], "relaxed_in": "r²SCAN", "starting_structure": "a measured one from the Crystallography Open Database"}, "values": {"has_imaginary_modes": false, "highest_frequency_cm-1": 811, "optical_frequencies_at_gamma_cm-1": [122, 122, 122, 137, 137, 137, 145, 145, 145, 271, 271, 271, 285, 285, 285, 326, 326, 326, 441, 441, 441, 557, 557, 591, 591, 591, 811], "frequencies_at_zone_boundary_cm-1": {"L": [80, 80, 96, 104, 104, 122, 146, 146, 167, 198, 202, 202, 243, 299, 299, 308, 308, 313, 350, 350, 422, 422, 446, 488, 521, 521, 610, 610, 723, 800], "X": [89, 89, 97, 98, 98, 142, 142, 149, 152, 168, 261, 261, 262, 262, 264, 290, 290, 307, 389, 389, 404, 404, 458, 477, 563, 578, 578, 605, 700, 794]}, "dispersion_cm-1": {"(ζ, 0, 0)": {"ζ = 0": [0, 0, 0, 122, 122, 122, 137, 137, 145, 145, 145, 157, 271, 271, 271, 285, 285, 322, 326, 326, 441, 441, 441, 471, 557, 557, 591, 591, 703, 811], "ζ = 1/2": [66, 66, 101, 110, 110, 110, 140, 140, 157, 170, 195, 195, 282, 282, 286, 286, 286, 290, 351, 351, 429, 429, 460, 462, 560, 581, 585, 585, 703, 804], "ζ = 1": [89, 89, 97, 98, 98, 142, 142, 149, 152, 168, 261, 261, 262, 262, 264, 290, 290, 307, 389, 389, 404, 404, 458, 477, 563, 578, 578, 605, 700, 794]}, "(ζ, ζ, 0)": {"ζ = 0": [0, 0, 0, 122, 122, 122, 137, 137, 145, 145, 145, 157, 271, 271, 271, 285, 285, 322, 326, 326, 441, 441, 441, 471, 557, 557, 591, 591, 703, 811], "ζ = 1/2": [72, 82, 99, 102, 111, 124, 145, 146, 163, 197, 200, 205, 259, 286, 287, 298, 301, 336, 343, 366, 408, 425, 461, 470, 521, 573, 587, 611, 714, 799], "ζ = 1": [89, 89, 97, 98, 98, 142, 142, 149, 152, 168, 261, 261, 262, 262, 264, 290, 290, 307, 389, 389, 404, 404, 458, 477, 563, 578, 578, 605, 700, 794]}, "(ζ, ζ, ζ)": {"ζ = 0": [0, 0, 0, 122, 122, 122, 137, 137, 145, 145, 145, 157, 271, 271, 271, 285, 285, 322, 326, 326, 441, 441, 441, 471, 557, 557, 591, 591, 703, 811], "ζ = 1/4*": [53, 53, 96, 108, 116, 116, 143, 143, 153, 168, 175, 175, 261, 287, 287, 302, 302, 319, 330, 330, 434, 434, 443, 479, 545, 545, 597, 597, 711, 806], "ζ = 1/2": [80, 80, 96, 104, 104, 122, 146, 146, 167, 198, 202, 202, 243, 299, 299, 308, 308, 313, 350, 350, 422, 422, 446, 488, 521, 521, 610, 610, 723, 800]}}, "density_of_states": {"bin_width_cm-1": 50, "percent_of_modes": [0, 10, 15, 9, 5, 13, 9, 5, 7, 6, 3, 7, 3, 0, 3, 2, 1]}, "mean_frequency_cm-1": 323, "mean_frequency_by_element_cm-1": {"Ba": 113, "Mg": 299, "W": 197, "O": 417}, "debye_temperature_of_the_mean_frequency_K": 619, "widest_gap_cm-1": 89, "branch_groups": [{"branches": 24, "range_cm-1": [0, 488], "kinetic_energy_percent": {"O": 51, "Ba": 25, "Mg": 12, "W": 12}}, {"branches": 4, "range_cm-1": [519, 611], "kinetic_energy_percent": {"O": 96}}, {"branches": 1, "range_cm-1": [700, 723], "kinetic_energy_percent": {"O": 95}}, {"branches": 1, "range_cm-1": [793, 811], "kinetic_energy_percent": {"O": 99}}], "zero_point_energy_meV_per_atom": 60.0, "vibrational_free_energy_meV_per_atom": {"50 K": 60, "100 K": 58, "200 K": 47, "298 K": 28, "600 K": -67, "1000 K": -249}, "vibrational_entropy_J_per_K_mol_atoms": {"50 K": 1.6, "100 K": 5.9, "200 K": 14.8, "298 K": 22.0, "600 K": 37.3, "1000 K": 49.6}, "isochoric_heat_capacity_J_per_K_mol_atoms": {"50 K": 3.7, "100 K": 9.2, "200 K": 16.3, "298 K": 19.9, "600 K": 23.4, "1000 K": 24.4}, "isochoric_specific_heat_at_298_K_J_per_g_K": 0.343, "mean_on_site_force_constant_N_per_m": {"Ba": 120, "Mg": 135, "W": 624, "O": 195}, "rms_displacement_along_one_axis_at_298_K_Å": {"Ba": 0.074, "Mg": 0.072, "W": 0.053, "O": 0.08}, "rms_displacement_along_one_axis_at_0_K_Å": {"Ba": 0.035, "Mg": 0.05, "W": 0.026, "O": 0.056}}, "measured": ["The measured highest Raman-active phonon that isn't an LO mode is 812 cm⁻¹, by Raman spectroscopy, on a polycrystal (Diao et al., Journal of the American Ceramic Society, 2013).", "A measured frequency includes anharmonicity, which a harmonic one leaves out, and a mode that the measurement doesn't see can lie higher.", "Measured: highest zone-centre phonon 807 cm⁻¹ (300 K, Raman spectroscopy).", "Measured: highest zone-centre phonon 812 cm⁻¹ (powder, Raman)."], "ground_state": {"method": "r²SCAN", "program": "dft", "energy_above_hull_meV_per_atom": 0, "magnetic_order": "none"}, "notes_on_the_results": {"notes": ["The optical frequencies at Γ are without the shift of the longitudinal modes, which takes none above the highest.", "The zone's boundary is listed only where a wave doubles the cell. The softest mode there has 61% of its kinetic energy on Ba and 31% on W, and moves the atoms mostly across the wavevector. Ba moves furthest."]}, "run_times": {"this_property": ["r²SCAN single point, 5 runs (10 atoms, 128 k-points): 5 to 15 s each on 4 vCPUs (AMD EPYC), summing to 59 s.", "r²SCAN single point, 20 runs: from 10 s (20 atoms, 64 k-points) to 40 s (40 atoms, 32 k-points) on 16 vCPUs (AMD EPYC), summing to 6.8 min.", "r²SCAN DFPT permittivity and Born charges with their ground state (10 atoms, 4×4×4 k-mesh, further k-points of its own for the field's response): 10 s on 4 vCPUs (AMD EPYC).", "phonopy, phonon spectrum and thermal properties from given force constants (10 atoms): 3 s on 4 vCPUs (AMD EPYC).", "phonopy, phonon density of states from given force constants (10 atoms): 4 s on 4 vCPUs (AMD EPYC).", "phonopy, phonon dispersion from given force constants (10 atoms): 2 s on 4 vCPUs (AMD EPYC).", "Together these used 1.9 vCPU-hours."]}}